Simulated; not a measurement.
{"formula": "PdTe2", "space_group": "P-3m1", "property": "relaxed structure and ground state", "method": {"name": "PBEsol", "program": "VASP 6.6.1", "in_general": "The crystal is relaxed with density functional theory in VASP, a plane-wave PAW code, using PBEsol, a GGA functional, with spin. DFT starts from a learned potential's guess (PET-MAD or PET-OMat) where that lies near the starting structure, and from the starting structure too where the guess goes far. A few collinear magnetic orders are tried wherever a moment survives, and the relaxation keeps the starting symmetry unless such an order lowers it. All this is at 0 K, for perfectly ordered crystals, without zero-point energy, spin–orbit coupling, a Hubbard U or long-range dispersion forces. VASP gives the energies, forces and stresses, and our own optimiser moves the atoms and the cell, with the stress corrected for the finite cutoff."}, "values": {"volume_Å3_per_atom": 23.87, "density_g_per_cm3": 8.39, "formation_energy_eV_per_atom": -0.371, "band_gap_eV": 0.0, "magnetic_order": "none"}, "structure": {"cell": {"a": 4.043, "c": 5.058}, "sites": [["Pd", "1a", 0, 0, 0], ["Te", "2d", "1/3", "2/3", 0.2673]], "relaxed_in": "PBEsol", "starting_structure": "a measured one from the Crystallography Open Database", "before_relaxation": {"space_group": "P-3m1", "cell": {"a": 4.024, "c": 5.113}, "sites": [["Pd", "1a", 0, 0, 0], ["Te", "2d", "1/3", "2/3", 0.2663]]}}, "measured": ["Measured at 113 K: a = 4.024 Å and c = 5.113 Å (Pell et al., Acta Crystallographica C, 1996; COD 2004955). The relaxed volume is 0.1% smaller. In the measured cell, the relaxed fractional coordinates put every atom within 0.01 Å of its measured place."], "notes_on_the_results": {"notes": ["Relaxed PdTe₂: space group P-3m1, 3 atoms in the primitive cell, 23.87 Å³ per atom, 8.39 g/cm³", "Neighbours: Pd has 6 Te at 2.70 Å [PdTe₆ octahedron, angles 83 to 97°]. Te has 3 Pd at 2.70 Å.", "The strongest bonds, judged by their lengths, form layers, and the shortest contact between those is Te–Te at 3.31 Å.", "Formation energy: −0.371 eV per atom, from fcc Pd (space group Fm-3m, ferromagnetic in PBEsol, unlike the real metal) and trigonal Te (space group P3_121).", "Magnetism: no moments. No lower state came from starting with parallel spins.", "Band gap (PBEsol): none, so it is a metal. The density of states at the Fermi level, averaged over about 0.1 eV, is 0.49 per eV per atom."]}, "run_times": {"this_calculation": ["VASP, PBEsol single point, 3 runs (3 atoms, light settings): from 15 s (448 k-points) to 27 s (448 k-points, spin-polarised) on 16 vCPUs (AMD EPYC), summing to 61 s.", "The learned potential PET-OMat, finite-difference Hessian to precondition DFT's relaxation, 2 runs (3 atoms): 10 s each on 4 vCPUs (AMD EPYC).", "VASP, PBEsol relaxation, 2 runs (3 atoms): 52 s (1,764 k-points, 3 steps) and 97 s (288 k-points, 7 steps) on 16 vCPUs (AMD EPYC).", "VASP, PBEsol single point with band energies (3 atoms, 800 k-points, bands at 195 k-points): 21 s on 16 vCPUs (AMD EPYC).", "Together these used 63 vCPU-minutes."]}}